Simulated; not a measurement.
{"formula": "Y7Zn2Te2", "space_group": "Imm2", "property": "magnetic moments under pressure", "method": {"name": "r²SCAN, from cells of slightly less and more volume with the shape and atoms relaxed, at 0 K", "program": "dft", "known_error": "In our tests of r²SCAN on three strongly magnetic metals, the net moment's fall with pressure was within 12% of the measured one in two of them, but three times too small in YFe₂, and in 29 crystals whose d ln m/d ln V was 1 or more, another meta-GGA found no magnetic order in half, and typically differed by a factor of two in the rest."}, "notes": ["The values leave out spin–orbit coupling."], "caution": "Some of these results are doubtful; see the notes after them.", "values": {"log_moment_slope_with_log_volume": null, "hydrostatic_bulk_modulus_GPa": 58.2}, "structure": {"cell": {"a": 4.112, "b": 15.442, "c": 9.709}, "sites": [["Y", "2a", 0, 0, 0], ["Y", "4d", 0, 0.1258, 0.411], ["Y", "4d", 0, 0.3158, 0.617], ["Y", "4d", 0, 0.3575, 0.2536], ["Zn", "4d", 0, 0.2371, 0.9199], ["Te", "2a", 0, 0, 0.663], ["Te", "2b", 0, 0.5, 0.7597]], "relaxed_in": "r²SCAN", "starting_structure": "a calculated one from the Alexandria database"}, "ground_state": {"method": "r²SCAN", "program": "dft", "energy_above_hull_meV_per_atom": 0, "magnetic_order": "ferromagnetic", "kind_of_order_is_decided_in_this_method": false}, "notes_on_the_results": {"notes": ["With 2% less and more volume (steps of 0.02 in ln V), and the shape and atoms relaxed, in the same magnetic order, the pressure changes by +1.21 and −1.12 GPa, which is a bulk modulus of 58.2 GPa. Each 1% of volume changes a by 0.36%, b by 0.26% and c by 0.39%.", "The integral of the spin density's size, which is 0.28 μB per atom, changes by +0.43% when squeezed and by +0.75% when stretched. Those make no single slope, as where the spin state changes. The squeezed side alone gives a d ln m/d ln V of −0.22 and the stretched side 0.37, and neither counts as a result.", "Its elastic constants didn't settle whether the structure is mechanically stable, and these results are for it with its symmetry kept.", "The remaining notes are on the crystal's structure and ground state.", "The magnetic order is undecided, since the lowest states are too close to rank with confidence. DFT often gives a metal weak moments that the real one lacks, so this one's may not be real.", "In its magnetic order, a distortion shifts atoms by up to 0.02 Å, which is averaged out in the structure that is given."]}, "run_times": {"this_property": ["r²SCAN relaxation in a fixed cell, 8 runs (22 atoms, 144 k-points, spin-polarised): from 4.0 min (3 steps) to 9.5 min (5 steps) on 16 vCPUs (AMD EPYC), summing to 52 min."]}}